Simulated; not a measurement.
{"formula": "La2MnCrO6", "space_group": "P-1", "property": "magnetic ordering temperature, exchange couplings and magnons", "method": {"name": "r²SCAN+U (U = 1.7 eV on Mn and 1 eV on Cr) fit to collinear orders' energies, with a classical Monte Carlo", "program": "The DFT code and UppASD 6.0.2", "known_error": "On oxides and fluorides with a U it was mostly too low, and came within a quarter of the measured ordering temperature for 7 of 9 in our first test but only 1 of 11 in a second, where it gave 0.1 to 2 times the measured one, and it was far too high for a ferromagnetic iodide."}, "notes": ["The couplings are from the energies of collinear orders, with the relaxed crystal held. 22 runs were made, in cells of up to 40 atoms. The k-meshes have 24 to 36 points.", "The magnons are from linear spin-wave theory without anisotropy.", "The Curie–Weiss temperature is much rougher than an ordering temperature, and can have the wrong sign where couplings compete.", "A coupling's neighbours are the number of such pairs that an atom of its first site has, on average.", "With a U the couplings and magnons may still be too strong. Classical spins order too low, which can hide that in the temperature.", "An element's sites are numbered as they come in the structure.", "The remaining notes are on the crystal's structure and ground state.", "In our tests on oxides, the gap in r²SCAN with a U missed measured ones by 0.5 eV on average, and was about as often too wide as too narrow.", "r²SCAN+U can choose the wrong magnetic order, or give one to a crystal that really has none."], "structure": {"cell": {"a": 5.601, "b": 5.612, "c": 7.663, "alpha": 89.51, "beta": 89.57, "gamma": 86.42}, "sites": [["La", "2i", 0.0038, 0.5322, 0.2506], ["La", "2i", 0.4914, 0.0295, 0.2496], ["Mn", "1a", 0, 0, 0], ["Mn", "1h", 0.5, 0.5, 0.5], ["Cr", "1b", 0, 0, 0.5], ["Cr", "1e", 0.5, 0.5, 0], ["O", "2i", 0.0746, 0.013, 0.7537], ["O", "2i", 0.2085, 0.2673, 0.4604], ["O", "2i", 0.2306, 0.2941, 0.0388], ["O", "2i", 0.2792, 0.7878, 0.0393], ["O", "2i", 0.2836, 0.7759, 0.4593], ["O", "2i", 0.4269, 0.5158, 0.7461]], "relaxed_in": "r²SCAN+U (U = 1.7 eV on Mn and 1 eV on Cr)", "starting_structure": "a calculated one from the Materials Project"}, "values": {"neel_temperature_K": 95, "mean_field_temperature_K": 137, "curie_weiss_temperature_K": -68, "model_keeps_the_order": true, "magnon_bandwidth_meV": 30, "fastest_magnon_speed_km_per_s": 6.0, "slowest_magnon_speed_km_per_s": 4.9, "mean_spins_with_what_they_induce_μB": {"Mn1": 4.0, "Mn2": 4.0, "Cr1": 3.0, "Cr2": 3.0}, "chief_couplings": [{"pair": "Mn1–Cr1", "distance_Å": 3.83, "neighbours": 2, "spins": "opposed", "J_meV": -5.43}, {"pair": "Mn2–Cr2", "distance_Å": 3.83, "neighbours": 2, "spins": "opposed", "J_meV": -6.76}, {"pair": "Mn1–Cr2", "distance_Å": 3.84, "neighbours": 2, "spins": "opposed", "J_meV": -5.51}, {"pair": "Mn1–Cr2", "distance_Å": 4.09, "neighbours": 2, "spins": "parallel", "J_meV": 4.37}, {"pair": "Mn2–Cr1", "distance_Å": 3.84, "neighbours": 2, "spins": "opposed", "J_meV": -7.62}, {"pair": "Mn2–Cr1", "distance_Å": 4.09, "neighbours": 2, "spins": "parallel", "J_meV": 4.94}, {"pair": "Mn1–Mn2", "distance_Å": 5.42, "neighbours": 2, "spins": "parallel", "J_meV": -1.19}, {"pair": "Mn1–Mn2", "distance_Å": 5.42, "neighbours": 2, "spins": "parallel", "J_meV": 0.93}, {"pair": "Mn1–Mn2", "distance_Å": 5.57, "neighbours": 2, "spins": "opposed", "J_meV": -0.49}, {"pair": "Cr1–Cr2", "distance_Å": 5.42, "neighbours": 4, "spins": "parallel", "J_meV": -0.71}, {"pair": "Mn1–Mn1", "distance_Å": 5.6, "neighbours": 2, "spins": "opposed", "J_meV": 1.23}, {"pair": "Cr1–Cr1", "distance_Å": 5.6, "neighbours": 2, "spins": "opposed", "J_meV": -3.08}]}, "ground_state": {"method": "r²SCAN+U", "program": "dft", "energy_above_hull_meV_per_atom": 20, "magnetic_order": "antiferromagnetic"}, "notes_on_the_results": {"notes": ["They are fitted to E = −Σ J e·e over pairs of unit vectors, so a positive J favours parallel spins. There are 16 couplings, out to 5.6 Å, which take in those of longer bonds. Of the couplings, 3 are too small to tell from none, and taken as none. The fit misses the energies by 0.22 meV per spin, where those energies span 27 meV per spin.", "All of one atom's couplings add up to: Mn1 +28.6, Mn2 +39.1, Cr1 +39.3, Cr2 +30.5 meV. In such a sum each counts as positive where it favours this order. In the model, parallel spins lie 27 meV per spin above this order, with the structure held.", "In the model this order is stable against every small turn, so no spiral, canting or other order lies lower.", "With the same couplings, quantum spins that all had one S would have mean-field and Curie–Weiss temperatures (S + 1)/S times as large as these classical ones. But the model's moments differ in size, and if the real spins do too, no such factor holds."]}, "run_times": {"this_property": ["r²SCAN+U single point, 22 runs (spin-polarised): from 12 s (20 atoms, 36 k-points) to 49 s (40 atoms, 24 k-points) on 16 vCPUs (AMD EPYC), summing to 8.4 min.", "UppASD, classical Heisenberg Monte Carlo temperature scan with the model's ground state and spin waves (8 spins and 48 couplings per cell, supercells of some thousands of spins): 22 s on 16 vCPUs (AMD EPYC).", "Together these used 2.3 vCPU-hours."]}}